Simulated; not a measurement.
{"formula": "Ca7NbSi4O17F", "space_group": "Pc", "property": "refractive index and optical absorption", "method": {"name": "r²SCAN by independent particles, moved to HSE06's gap, without excitons, local fields, phonons or spin–orbit coupling", "program": "dft", "known_error": "In our tests on 54 crystals with direct gaps over 1.2 eV, it missed the refractive index measured below the gap by 3% on average, while Abbe numbers were about a quarter too high, and absorption near the edge was often only half the measured."}, "notes": ["The onsets share the error of HSE06's gap. In our tests on 35 oxides of early transition metals to which it gave over 4 eV, HSE06's gap was always wider than the measured one, mostly an edge of absorption, by 1.0 eV on average.", "Coordinates of k are in the reciprocal axes of the conventional cell.", "The remaining notes are on the crystal's structure and ground state.", "In a wide-gap oxide of Ti, V, Nb, Ta, Mo or W, the gap in r²SCAN is typically 0 to 15% below the measured edge of absorption, by our tests."], "values": {"refractive_index_at_long_wavelengths": 1.71, "electronic_permittivity": 2.92, "refractive_index_at_589_nm": 1.73, "refractive_index_at_589_nm_by_polarisation": {"along b": 1.72, "nearly perpendicular to the ab plane": 1.73, "at 3° from a": 1.74}, "birefringence_at_long_wavelengths": 0.02, "birefringence_at_589_nm": 0.023, "abbe_number": 53, "onset_of_direct_absorption_at_1_per_μm_eV": 5.79, "onset_above_band_gap_eV": 0.2, "onset_of_direct_absorption_at_10_per_μm_eV": 6.37, "direct_absorption_at_589_nm_per_μm": 0, "efficiency_of_an_ideal_solar_cell_0.5_μm_thick_by_direct_absorption_percent": 0.0}, "structure": {"cell": {"a": 7.382, "b": 10.436, "c": 10.824, "beta": 109.7}, "sites": [["Ca", "2a", 0, 0.1197, 0], ["Ca", "2a", 0.1358, 0.3345, 0.7345], ["Ca", "2a", 0.2054, 0.1479, 0.3773], ["Ca", "2a", 0.3299, 0.3643, 0.152], ["Ca", "2a", 0.5132, 0.1294, 0.9783], ["Ca", "2a", 0.647, 0.3466, 0.7478], ["Ca", "2a", 0.7135, 0.1677, 0.3908], ["Nb", "2a", 0.8258, 0.3603, 0.1271], ["Si", "2a", 0.0321, 0.4321, 0.4495], ["Si", "2a", 0.3347, 0.0535, 0.6924], ["Si", "2a", 0.4492, 0.4458, 0.4323], ["Si", "2a", 0.8959, 0.0581, 0.7018], ["O", "2a", 0.0158, 0.2805, 0.4687], ["O", "2a", 0.0565, 0.2629, 0.1862], ["O", "2a", 0.1131, 0.0306, 0.6942], ["O", "2a", 0.2602, 0.4733, 0.4776], ["O", "2a", 0.3155, 0.002, 0.5481], ["O", "2a", 0.3912, 0.2021, 0.727], ["O", "2a", 0.4181, 0.4694, 0.8011], ["O", "2a", 0.4561, 0.0348, 0.3138], ["O", "2a", 0.4541, 0.2974, 0.3941], ["O", "2a", 0.6244, 0.4877, 0.5627], ["O", "2a", 0.6418, 0.271, 0.1788], ["O", "2a", 0.7518, 0.2797, 0.9635], ["O", "2a", 0.7622, 0.0058, 0.5608], ["O", "2a", 0.8745, 0.2091, 0.7253], ["O", "2a", 0.9067, 0.4871, 0.3052], ["O", "2a", 0.9031, 0.0236, 0.3302], ["O", "2a", 1.0053, 0.4953, 0.0756], ["F", "2a", 0.233, 0.2528, 0.9564]], "relaxed_in": "r²SCAN", "starting_structure": "a measured one from the Crystallography Open Database"}, "ground_state": {"method": "r²SCAN", "program": "dft", "energy_above_hull_meV_per_atom": 0, "magnetic_order": "none"}, "notes_on_the_results": {"notes": ["Every transition is moved up by 1.21 eV, which makes the least direct gap 5.60 eV, as in HSE06. That is also its band gap, to within 0.02 eV.", "The transition across r²SCAN's least direct gap, at the zone-boundary point k = (0.5, 0.5, 0), is forbidden or nearly so: its Kane energy 2|p|²/m is under 0.01 eV. The first transition at that point whose mean Kane energy is 1 eV or more lies 1.22 eV higher.", "Some polarisation reaches 1 per μm at 5.72 eV, and at 5.97 eV all of them do, a spread of 0.25 eV. The first polarisation lies nearly perpendicular to the bc plane and the last along b, 90° apart. In between, the strongest absorption falls back to 1.3 per μm, at 5.90 eV.", "Up to 13 eV, the mean ε₂, smoothed, has peaks of 1.7 at 7.2 eV and 3.6 at 11.2 eV."]}, "run_times": {"this_property": ["HSE06 single point with band energies (60 atoms, 6 k-points, bands at 6 k-points): 4.1 min on 16 vCPUs (AMD EPYC).", "r²SCAN single point with independent-particle optics, 2 runs (60 atoms, 24 k-points): 81 s (1 k-point for the optics, 180 empty bands) and 34 min (251 empty bands) on 16 vCPUs (AMD EPYC).", "Together these used 10 vCPU-hours."]}}